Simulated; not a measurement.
{"formula": "TiRu6Al5", "space_group": "Cmmm", "property": "relaxed structure and formation energy", "method": {"name": "r²SCAN", "program": "dft", "known_error": "On alloys and other crystals with few anions or none in our tests, it missed measured formation enthalpies by 0.05 eV per atom and volumes by 1.5% on average. Its competing phases and elements may have used any of our builds. Put on one zero, their energies agreed within 0.13 meV per atom in nine of ten, but about one magnetic run in fifty ended in another state."}, "notes": ["A learned potential took the relaxation's first steps, and DFT finished it. No distortion of lower symmetry was looked for, except any that an order of spins or orbitals brings, so the crystal may be unstable against one.", "The hull is built from a list of measured and predicted phases of these elements, in the same method. Most of those were relaxed by a learned potential and then loosely by DFT, which in a few left the potential's cell as it was.", "In our tests the cohesive energies of 22 transition metals missed by 0.4 eV per atom on average, and a compound carries its elements' errors in proportion.", "The states at the Fermi level are averaged over about 0.1 eV.", "A label such as Ru1 counts that element's sites, in the structure's order.", "The formation energy is relative to ω-Ti (lower in r²SCAN than its usual form), hcp Ru and fcc Al.", "Our list of phases has no other structure of this formula, so none was compared."], "structure": {"cell": {"a": 4.239, "b": 12.687, "c": 6.005}, "sites": [["Ti", "2a", 0, 0, 0], ["Ru", "4l", 0, 0.5, 0.2543], ["Ru", "8n", 0, 0.1681, 0.2511], ["Al", "2d", 0, 0, 0.5], ["Al", "4i", 0, 0.3345, 0], ["Al", "4j", 0, 0.3337, 0.5]], "relaxed_in": "r²SCAN", "before_relaxation": {"source": "a calculated one from the Alexandria database", "space_group": "Cmmm", "cell": {"a": 4.273, "b": 12.792, "c": 6.038}, "sites": [["Ti", "2a", 0, 0, 0], ["Ru", "4l", 0, 0.5, 0.254], ["Ru", "8n", 0, 0.1684, 0.2514], ["Al", "2d", 0, 0, 0.5], ["Al", "4i", 0, 0.3351, 0], ["Al", "4j", 0, 0.3341, 0.5]]}}, "values": {"formation_energy_eV_per_atom": -0.763, "energy_above_hull_meV_per_atom": 0, "cohesive_energy_eV_per_atom": 5.8, "band_gap_eV": 0.0, "states_at_fermi_level_per_eV_per_atom": 0.75, "unenhanced_sommerfeld_coefficient_mJ_per_K2_per_mol_of_atoms": 1.76, "density_g_per_cm3": 8.12, "volume_Å3_per_atom": 13.46, "magnetic_order": "none", "dimensions_of_bonding": 3, "is_polar": false, "nearest_neighbours_Å": {"Ru–Al": 2.57, "Ti–Ru": 2.61}, "neighbours": {"Ti": "8 Ru at 2.61 Å and 6 Al (4 at 2.98 and 2 at 3.00 Å)", "Ru1": "6 Al (2 at 2.57, 2 at 2.58 and 2 at 2.60 Å), 2 Ti at 2.61 Å and 6 Ru (1 at 2.95, 4 at 3.01 and 1 at 3.05 Å)", "Ru2": "7 Al (1 at 2.58, 3 at 2.59 and 3 at 2.60 Å), 1 Ti at 2.61 Å and 6 Ru at 2.97 to 3.02 Å", "Al1": "8 Ru (4 at 2.58 and 4 at 2.60 Å), 4 Al at 2.99 Å and 2 Ti at 3.00 Å", "Al2": "8 Ru (2 at 2.59 and 6 at 2.60 Å), 2 Ti at 2.98 Å and 4 Al (2 at 3.00 and 2 at 3.02 Å)", "Al3": "8 Ru (2 at 2.57, 2 at 2.58 and 4 at 2.59 Å) and 6 Al (2 at 2.99 and 4 at 3.00 Å)"}, "lowest_mixture_of_other_formulas": [{"formula": "TiRu4Al3", "space_group": "I4/mmm", "share_of_atoms": 0.667, "formation_energy_eV_per_atom": -0.787, "structure_is_from": "Alexandria"}, {"formula": "RuAl", "space_group": "Pm-3m", "share_of_atoms": 0.333, "formation_energy_eV_per_atom": -0.712, "structure_is_from": "the Materials Project"}], "energy_above_that_mixture_meV_per_atom": -1}, "notes_on_the_results": {"notes": ["The relaxed crystal is itself among the listed phases, one from Alexandria.", "No lower state came from starting with parallel or opposed spins."]}, "run_times": {"relaxation_and_ground_state": ["The learned potential PET-MAD, first guess at the structure, which DFT may not use (12 atoms): 13 s on 4 vCPUs (AMD EPYC).", "r²SCAN single point, 9 runs (12 atoms): from 9 s (192 k-points, light settings) to 23 s (192 k-points, spin-polarised, light settings) on 4 vCPUs (AMD EPYC), summing to 2.4 min.", "r²SCAN single point, 2 runs (24 atoms, 96 k-points, spin-polarised, light settings): 10 s each on 16 vCPUs (AMD EPYC).", "r²SCAN relaxation, 2 runs (12 atoms): 11 s (540 k-points, 4 steps) and 12 s (216 k-points, 5 steps) on 16 vCPUs (AMD EPYC).", "r²SCAN single point with band energies (12 atoms, 270 k-points, bands at 220 k-points): 13 s on 16 vCPUs (AMD EPYC).", "Together these used 26 vCPU-minutes."]}}